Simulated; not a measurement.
{"formula": "MnP2O7", "space_group": "P2_1/c", "property": "relaxed structure and formation energy", "method": {"name": "r²SCAN+U (U = 1.7 eV on Mn)", "program": "dft", "known_error": "On oxides and halides with a U in our tests, it missed measured formation enthalpies by 0.03 eV per atom and volumes by 1% on average. Its competing phases and elements may have used any of our builds. Put on one zero, their energies agreed within 0.13 meV per atom in nine of ten, but about one magnetic run in fifty ended in another state."}, "notes": ["The hull is built from a list of measured and predicted phases of these elements, in the same method. Most of those were relaxed by a learned potential and then loosely by DFT, which in a few left the potential's cell as it was.", "The energies of the metals with a U, and of O₂, F₂ and Cl₂, each have a shift that is fitted to measured formation enthalpies.", "A label such as P1 counts that element's sites, in the structure's order.", "The formation energy is relative to Mn's fitted energy, black P (measured enthalpies usually start from red P or else from white P, which lies higher) and O₂'s fitted energy.", "In our tests on oxides, the gap in r²SCAN with a U missed measured ones by 0.5 eV on average, and was about as often too wide as too narrow.", "r²SCAN+U can choose the wrong magnetic order, or give one to a crystal that really has none."], "caution": "Some of these results are doubtful; see the notes after them.", "structure": {"cell": {"a": 7.067, "b": 7.854, "c": 9.103, "beta": 110.17}, "sites": [["Mn", "4e", 0.231, 0.0044, 0.2534], ["P", "4e", 0.1743, 0.6983, 0.4459], ["P", "4e", 0.4222, 0.2395, 0.5552], ["O", "4e", 0.0378, 0.5772, 0.3274], ["O", "4e", 0.1488, 0.6139, 0.9006], ["O", "4e", 0.1692, 0.682, 0.6113], ["O", "4e", 0.2892, 0.1414, 0.1062], ["O", "4e", 0.3041, 0.1918, 0.3871], ["O", "4e", 0.3922, 0.646, 0.4456], ["O", "4e", 0.4962, 0.5862, 0.8384]], "relaxed_in": "r²SCAN+U (U = 1.7 eV on Mn)", "before_relaxation": {"source": "a calculated one from the Materials Project", "space_group": "P2_1/c", "cell": {"a": 7.048, "b": 7.824, "c": 9.093, "beta": 110.25}, "sites": [["Mn", "4e", 0.2298, 0.0045, 0.2536], ["P", "4e", 0.1746, 0.6988, 0.4475], ["P", "4e", 0.4213, 0.2394, 0.5544], ["O", "4e", 0.0388, 0.5763, 0.33], ["O", "4e", 0.1471, 0.6136, 0.9001], ["O", "4e", 0.1695, 0.6833, 0.6126], ["O", "4e", 0.2917, 0.1405, 0.1079], ["O", "4e", 0.2998, 0.1921, 0.3869], ["O", "4e", 0.393, 0.6475, 0.4484], ["O", "4e", 0.4959, 0.5853, 0.8402]]}}, "values": {"formation_energy_eV_per_atom": -2.235, "energy_above_hull_meV_per_atom": 14, "band_gap_eV": 2.11, "gap_is_direct": true, "least_direct_gap_eV": 2.11, "density_g_per_cm3": 3.21, "volume_Å3_per_atom": 11.86, "magnetic_order": "antiferromagnetic", "kind_of_order_is_decided_in_this_method": true, "net_moment_μB_per_formula_unit": 0.0, "dimensions_of_bonding": 3, "is_polar": false, "nearest_neighbours_Å": {"P–O": 1.51, "Mn–O": 1.87}, "neighbours": {"Mn": "6 O (3 at 1.87, 1 at 1.88 and 2 at 1.90 Å) [MnO₆ octahedron, angles 85 to 94°]", "P1 and P2": "4 O at 1.51 to 1.59 Å", "O1, O2, O3, O4, O5 and O7": "1 P at 1.51 to 1.53 Å and 1 Mn at 1.87 to 1.90 Å (P–O–Mn 129 to 153°)", "O6": "2 P at 1.59 Å (131° apart)"}, "lowest_mixture_of_other_formulas": [{"formula": "MnP3O9", "space_group": "Pccn", "share_of_atoms": 0.65, "formation_energy_eV_per_atom": -2.347, "structure_is_from": "the Materials Project"}, {"formula": "MnPO4", "space_group": "P2_1/c", "share_of_atoms": 0.3, "formation_energy_eV_per_atom": -2.34, "structure_is_by_analogy": true}, {"formula": "O2", "share_of_atoms": 0.05}], "energy_above_that_mixture_meV_per_atom": -8}, "notes_on_the_results": {"notes": ["DFT reaches this structure both by itself and after a learned potential has taken the relaxation's first steps. No distortion of lower symmetry was looked for, except any that an order of spins or orbitals brings, so the crystal may be unstable against one.", "Through its 6 O, Mn shares corners with 6 P. Through its 4 O, each P shares corners with 3 Mn and 1 P (P–O–P 131°).", "The crystal lies 14 meV per atom above another structure of this formula, one from the Materials Project in space group P-1. That structure has a formation energy of −2.249 eV per atom and 11.8 Å³ per atom, and is listed with 20 atoms in its primitive cell. On its own mesh of k-points, that structure's gap is 2.1 eV in r²SCAN+U (a full calculation may find another magnetic order, and a gap that differs by about 1 eV).", "Another structure of this formula, one from the Materials Project in space group P2_1, lies 4 meV per atom below the crystal, which counts as a tie, and has nearly the same volume.", "In rougher runs, whose k-points may differ, another magnetic order lies only 0.3 meV per Mn below the one that is given, and has a gap in r²SCAN+U that is about 0.5 eV narrower.", "Occupations of the d shells' natural orbitals, out of 1 for each spin, with U = 1.7 eV on Mn: Mn, majority 0.99 × 3, 0.45, 0.44 and minority 0.31, 0.30, 0.14, 0.13, 0.12.", "The band gap is direct, at the zone-boundary point k = (0.5, 0, 0). Here k is in the reciprocal axes of the conventional cell."]}, "run_times": {"relaxation_and_ground_state": ["The learned potential PET-OMat, first guess at the structure, which DFT may not use (40 atoms): 13 s on 4 vCPUs (Intel Xeon).", "r²SCAN+U single point, 23 runs (spin-polarised): from 9 s (40 atoms, 16 k-points, light settings) to 2.0 min (40 atoms, 96 k-points) on 16 vCPUs, summing to 11 min.", "r²SCAN+U single point (40 atoms, 16 k-points, light settings): 29 s on 4 vCPUs (Intel Xeon).", "r²SCAN+U relaxation, 2 runs (40 atoms, spin-polarised): 26 s (16 k-points, 5 steps) and 65 s (24 k-points, 10 steps) on 16 vCPUs (Intel Xeon).", "r²SCAN+U single point with band energies, 3 runs (40 atoms, 96 k-points, spin-polarised): from 56 s (bands at 17 k-points) to 2.7 min (bands at 73 k-points) on 16 vCPUs (Intel Xeon), summing to 5.5 min.", "Together these used 4.8 vCPU-hours."]}}